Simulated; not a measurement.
{"formula": "AgCoF5", "space_group": "C2/m", "property": "a calculation that gave no result", "of": {"calculation": "a fit to the energies of spin orders", "settings": {"transition": "Néel"}}, "method": {"name": "a fit to the energies of spin orders, for the crystal as relaxed in r²SCAN+U (U = 2.3 eV on Co)", "program": "The DFT code for the ground state"}, "notes": ["The remaining notes are on the crystal's structure and ground state.", "r²SCAN+U can choose the wrong magnetic order, or give one to a crystal that really has none."], "caution": "Some of these results are doubtful; see the notes after them.", "structure": {"cell": {"a": 7.273, "b": 7.869, "c": 3.855, "beta": 116.03}, "sites": [["Ag", "2a", 0, 0, 0], ["Co", "2b", 0, 0.5, 0], ["F", "2d", 0, 0.5, 0.5], ["F", "4g", 0, 0.2658, 0], ["F", "4i", 0.2029, 0, 0.75]], "relaxed_in": "r²SCAN+U (U = 2.3 eV on Co)", "starting_structure": "a calculated one from the Alexandria database"}, "ground_state": {"method": "r²SCAN+U", "program": "dft", "energy_above_hull_meV_per_atom": 8, "magnetic_order": "antiferromagnetic"}, "notes_on_the_results": {"notes": ["Those differ slightly, which adds to the error of any difference between the runs, and can by itself fail a check.", "The calculation in r²SCAN+U (U = 2.3 eV on Co) gave no ordering temperature. The couplings were to be fitted to the energies of collinear orders. 12 runs were made, in cells of up to 28 atoms, of which 7 are left out, for moments that changed their sizes or directions. The k-meshes have 24 to 48 points. That leaves too few to fix the couplings, so there are no values. Spins that turn over or change size with their order don't follow a Heisenberg model.", "The remaining notes are on the crystal's structure and ground state.", "The crystal's relaxation began in space group Immm with 7 atoms in the primitive cell, and didn't keep that symmetry.", "The crystal has moments on Ag, which has no U, and in our tests on such compounds the gap in r²SCAN+U was typically a third of HSE06's."]}, "run_times": {"this_calculation": ["r²SCAN+U single point, 2 runs (14 atoms, 48 k-points, spin-polarised): 11 to 14 s each on 4 vCPUs (AMD EPYC).", "r²SCAN+U single point, 3 runs (28 atoms, 24 k-points, spin-polarised): 9 to 12 s each on 16 vCPUs (AMD EPYC), summing to 32 s.", "r²SCAN+U single point, 2 runs (14 atoms, 48 k-points, spin-polarised): 15 to 23 s each on 4 vCPUs (AMD EPYC).", "r²SCAN+U single point, 5 runs (28 atoms, 24 k-points, spin-polarised): 20 to 34 s each on 16 vCPUs, summing to 2.0 min.", "Together these used 44 vCPU-minutes."]}}